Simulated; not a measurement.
{"formula": "AgAl2OCl5", "space_group": "Pbca", "property": "electric field gradients and quadrupole couplings", "method": {"name": "r²SCAN", "program": "dft", "known_error": "In our tests on 74 crystals, 83 quadrupole couplings of various elements lay typically 10% from the measured ones, and within 25% four times in five, though small ones can be far off."}, "notes": ["The gradients are for atoms at rest. Vzz is the tensor's principal value of largest size. A coupling is the size of eQVzz/h, for the isotope's tabulated quadrupole moment Q (Stone, IAEA, INDC(NDS)-0833, 2021). A site's number counts its element's sites in the structure's order.", "The remaining notes are on the crystal's structure and ground state.", "r²SCAN puts Cu's and Ag's filled d levels too high, so such a compound's gap is typically 1 to 2 eV too narrow, and can close."], "structure": {"cell": {"a": 11.295, "b": 12.349, "c": 13.056}, "sites": [["Ag", "8c", 0.0203, 0.154, 0.1938], ["Al", "8c", 0.0156, 0.6056, 0.0011], ["Al", "8c", 0.2085, 0.0401, 0.6368], ["O", "8c", 0.0882, 0.0111, 0.5544], ["Cl", "8c", 0.0568, 0.2116, 0.3869], ["Cl", "8c", 0.1178, 0.6883, 0.8893], ["Cl", "8c", 0.1295, 0.0181, 0.0711], ["Cl", "8c", 0.1781, 0.5327, 0.2834], ["Cl", "8c", 0.2164, 0.2131, 0.6454]], "relaxed_in": "r²SCAN", "starting_structure": "a measured one from the Crystallography Open Database"}, "values": {"sites": {"Ag": {"Vzz_1e21_V_per_m2": 2.92, "asymmetry": 0.64}, "Al1": {"Vzz_1e21_V_per_m2": 1.76, "asymmetry": 0.55, "isotope": "27Al", "quadrupole_coupling_size_MHz": 6.25, "highest_NQR_line_MHz": 1.78}, "Al2": {"Vzz_1e21_V_per_m2": -0.75, "asymmetry": 0.43, "isotope": "27Al", "quadrupole_coupling_size_MHz": 2.66, "highest_NQR_line_MHz": 0.772}, "O": {"Vzz_1e21_V_per_m2": -5.04, "asymmetry": 0.08, "isotope": "17O", "quadrupole_coupling_size_MHz": 3.12, "highest_NQR_line_MHz": 0.935}, "Cl1": {"Vzz_1e21_V_per_m2": 11.6, "asymmetry": 0.58, "Vzz_axis": "towards a neighbouring Al", "isotope": "35Cl", "quadrupole_coupling_size_MHz": 22.9, "highest_NQR_line_MHz": 12.1}, "Cl2": {"Vzz_1e21_V_per_m2": 11.0, "asymmetry": 0.56, "Vzz_axis": "towards a neighbouring Al", "isotope": "35Cl", "quadrupole_coupling_size_MHz": 21.7, "highest_NQR_line_MHz": 11.4}, "Cl3": {"Vzz_1e21_V_per_m2": 10.8, "asymmetry": 0.68, "Vzz_axis": "towards a neighbouring Al", "isotope": "35Cl", "quadrupole_coupling_size_MHz": 21.4, "highest_NQR_line_MHz": 11.5}, "Cl4": {"Vzz_1e21_V_per_m2": 11.3, "asymmetry": 0.51, "Vzz_axis": "towards a neighbouring Al", "isotope": "35Cl", "quadrupole_coupling_size_MHz": 22.4, "highest_NQR_line_MHz": 11.7}, "Cl5": {"Vzz_1e21_V_per_m2": 11.4, "asymmetry": 0.35, "Vzz_axis": "towards a neighbouring Al", "isotope": "35Cl", "quadrupole_coupling_size_MHz": 22.5, "highest_NQR_line_MHz": 11.5}}}, "ground_state": {"method": "r²SCAN", "program": "dft", "energy_above_hull_meV_per_atom": 4, "magnetic_order": "none"}, "notes_on_the_results": {"notes": ["By Löwdin's projections, Cl1's p orbital along the axis of Vzz holds 1.69 electrons, and the two across it 1.89 each on average; Cl4's p orbital along the axis of Vzz holds 1.70 electrons, and the two across it 1.90 each on average; Cl5's p orbital along the axis of Vzz holds 1.70 electrons, and the two across it 1.90 each on average. These counts move charge from anions to cations, so they compare only between sites with like neighbours, and to about 0.03 electron. In our tests an imbalance of under 0.2 electron followed the gradient poorly."]}, "run_times": {"this_property": ["r²SCAN single point with electric field gradients (72 atoms, 36 k-points): 90 s on 16 vCPUs (Intel Xeon).", "r²SCAN single point (72 atoms, 36 k-points): 48 s on 16 vCPUs (AMD EPYC).", "Together these used 37 vCPU-minutes."]}}